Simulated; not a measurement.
{"formula": "La4Zn3Bi8", "space_group": "I-42m", "property": "orbital make-up of the electronic states", "method": {"name": "r²SCAN+rVV10, with Löwdin's projections of the states", "program": "our DFT code", "known_error": "In our tests on 61 crystals, our DFT code and VASP agreed within 0.05 eV on a centre and 1 point on a share nine times in ten, but another choice of orbitals often changes a share by 10 to 60% of itself, and typically moves a centre by 0.1 eV, or by 0.3 for an early metal's d and 0.7 for a metal's p."}, "notes": ["Our DFT code projects the states on free atoms' orbitals, made orthogonal by Löwdin's method, and our own script averages over energy, so counts and shares are approximate.", "A shell's centre is the mean energy of the middle 80% of its filled states, over all its element's atoms, and its marks are the means around their 10% and 90% points. Its count includes its share of the bonds, so a formally empty shell has one too.", "In our tests against measurement (in arXiv:1505.05245 and arXiv:2007.11150), r²SCAN put the d states of Zn and Cd 1.6 to 3.2 eV too high.", "Energies are from the Fermi level, and states are counted down to −12 eV, or −17 for La 5d, Zn 3d, Bi 6s and Bi 6p. A shell may have gaps between its marks, so its centre is a mean and needn't be a level. Weight in a distant band can pull a mark far out, and the centre too.", "Densities of states are of both spins, and are converged to about 5%, except beside narrow peaks and in dips. Those at the Fermi level are averaged over about 0.1 eV, so beside a steep edge they take in its tail.", "The rest of the states lies in shells that aren't named, such as most elements' outer s, or in no orbital, as between the atoms. Most metals' empty p shells aren't projected on, so their neighbours' counts and shares take in part of that weight.", "The d shell of La is wide enough to take in part of the neighbours' states, so its weight in the filled states and at the Fermi level can be too high.", "The f shell of La is empty in the free atom, so its count is mixed in from other states, and its weight in the filled states and at the Fermi level depends much on the projection.", "These states are calculated without spin–orbit coupling, which would split Bi 6p."], "values": {"filled_shells": {"La 5d": {"electrons_per_atom": 2.2, "centre_eV": null, "lower_mark_eV": null, "upper_mark_eV": -0.9}, "La 4f": {"electrons_per_atom": 0.2, "centre_eV": -1.57, "lower_mark_eV": -4.6, "upper_mark_eV": -0.3}, "Zn 3d": {"electrons_per_atom": 10.0, "centre_eV": -8.13, "lower_mark_eV": -8.3, "upper_mark_eV": -8.0}, "Bi 6s": {"electrons_per_atom": 1.7, "centre_eV": -11.18, "lower_mark_eV": -12.1, "upper_mark_eV": -7.6}, "Bi 6p": {"electrons_per_atom": 3.6, "centre_eV": -2.75, "lower_mark_eV": -5.4, "upper_mark_eV": -1.1}}, "states_at_the_fermi_level_per_eV_per_atom": 0.26, "mean_states_per_eV_per_atom_in_ranges_from_the_fermi_level": {"−1.5 to 0 eV": 0.35, "−0.3 to 0 eV": 0.22, "0 to 0.3 eV": 0.22, "0 to 1.5 eV": 0.8}, "shares_at_the_fermi_level_percent": {"Bi 6p": 39, "La 5d": 28, "La 4f": 10, "Bi 6s": 4, "the rest": 19}, "states_at_the_fermi_level_per_eV_per_atom_of_its_element": {"La 5d": 0.28, "La 4f": 0.097, "Zn 3d": 0.003, "Bi 6s": 0.021, "Bi 6p": 0.19}}, "structure": {"cell": {"a": 6.5, "c": 20.651}, "sites": [["La", "8i", 0.246, 0.246, 0.1263], ["Zn", "2a", 0, 0, 0], ["Zn", "4c", 0, 0.5, 0], ["Bi", "4d", 0, 0.5, 0.25], ["Bi", "4e", 0, 0, 0.251], ["Bi", "8i", 0.2462, 0.2462, 0.4212]], "relaxed_in": "r²SCAN+rVV10", "starting_structure": "a calculated one, made by putting other elements into a structure from the Materials Project or the Crystallography Open Database and relaxing it with the learned potential PET-OMat"}, "ground_state": {"method": "r²SCAN+rVV10", "program": "our DFT code", "energy_above_hull_meV_per_atom": 21, "magnetic_order": "none"}, "notes_on_the_results": {"notes": ["Part of La 5d lies far down, among the s bands, which pull its lower mark down to −8.9 eV, and can pull its centre too, which comes out at −2.79 eV, so neither is given as a value.", "Within 1.5 eV of the Fermi level the density of states, per eV and atom and averaged over about 0.1 eV, is highest (2.61) at the upper end of that range. Within 1.5 eV of the Fermi level it is lowest (0.20) at −0.20 eV."]}, "run_times": {"this_property": ["Our DFT code, r²SCAN+rVV10 single point with density of states (15 atoms, 6×6×6 k-mesh, 11×11×11 k-mesh for the density of states): 64 s on 16 vCPUs (AMD EPYC)."]}}